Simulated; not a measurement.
{"formula": "BaSrV4N8", "space_group": "P-31m", "property": "large polarons", "method": {"name": "r²SCAN, by Fröhlich's model and Feynman's solution of it, from the band masses, the Born charges and the vibrations at Γ", "program": "dft", "known_error": "In our tests on six simple semiconductors and halides, the electrons' coupling lay within 20% of the value that follows from measurements in five (listed by Devreese, arXiv:cond-mat/0004497) and was half of it in CuCl (whose measured phonon we took from memory), and holes, edges of d or f bands and compounds of Pb, Bi or Po weren't tested."}, "notes": ["Masses are in electron masses, at the polar phonons' energy from each band edge, and α is the Fröhlich coupling. The model leaves out short-range forces, which can trap a carrier whatever its α.", "Here k is in the reciprocal vectors of the cell that is given.", "The remaining notes are on the crystal's structure and ground state.", "The gap in r²SCAN is typically 20 to 30% too narrow, by our tests."], "values": {"electron_frohlich_coupling": 3.62, "electron_polaron_binding_meV": null, "electron_polaron_mass_m_e": null, "hole_frohlich_coupling": 1.89, "hole_polaron_binding_meV": 126, "hole_polaron_mass_m_e": 3.4, "mean_longitudinal_polar_phonon_meV": 67}, "structure": {"cell": {"a": 5.441, "c": 8.06}, "sites": [["Ba", "1a", 0, 0, 0], ["Sr", "1b", 0, 0, 0.5], ["V", "4h", "1/3", "2/3", 0.2211], ["N", "2c", "1/3", "2/3", 0], ["N", "6k", 0.3668, 0, 0.2833]], "relaxed_in": "r²SCAN", "starting_structure": "a calculated one, made by putting other elements into a structure from the Materials Project or the Crystallography Open Database and relaxing it with the learned potential PET-OMat"}, "ground_state": {"method": "r²SCAN", "program": "dft", "energy_above_hull_meV_per_atom": 0, "magnetic_order": "none"}, "notes_on_the_results": {"notes": ["ε∞ is 7.61 and ε₀ is 18.1, and 1/ε∞ − 1/ε₀, as a mean over directions, is 0.0767. The longitudinal polar modes that screen most lie between 17 and 124 meV. One mean stands for them only roughly.", "Electrons, at a point near k = (0.34, 0.31, 0.42): the conductivity mass is 8.0, and α uses ⟨√m⟩² = 8.5. Summed over the polar modes, α is 3.62, and with a mean phonon of 64 meV the length √(ħ/2mω) is 2.6 Å. The polaron is bound by 245 meV, and its mass is 23. With the band's anisotropy, the coupling adds to the polaron's mass, to first order, as α = 4.49 would in a round band. By direction and band, the masses run from about 3.7 to 37 or more, so one mass stands for them only roughly. The polaron's binding and mass count as no value, and α is rough, since the length is too short for a model that treats the crystal as a continuum. Many carriers would lie further from the edge than the band was followed, so the conductivity mass and the polaron's mass are rough.", "Holes, at L: the conductivity mass is 2.2, and α uses ⟨√m⟩² = 2.4. Summed over the polar modes, α is 1.89, and with a mean phonon of 65 meV the length √(ħ/2mω) is 5.0 Å. The polaron is bound by 126 meV, and its mass is 3.4. With the band's anisotropy, the coupling adds to the polaron's mass, to first order, as α = 2.30 would in a round band. By direction and band, the masses run from about 1.1 to 17 or more, so one mass stands for them only roughly. So heavy a carrier, with so short a length, may really be a small polaron, which this model doesn't describe.", "Each band within 0.12 eV of an edge is calculated out to 0.4 Å⁻¹ from it, and interpolated smoothly between the calculated directions. The conductivity mass is from the carriers' mean squared speed in those bands, by Boltzmann's weights. Their kT is set to two fifths of the phonons' energy, so that a parabolic band's current would be carried at that energy.", "For the coupling and the range of masses, a band is taken as a parabola in each direction, which understates α and the polaron's mass where it flattens further out. Where it doesn't reach the phonons' energy, the parabola is fitted where it comes nearest to that, and is rough. In the coupling, a split-off band counts by its Boltzmann factor at 300 K, or is left out if it's over 0.04 eV away and flat in some direction. A polaron's mass is the conductivity mass times the factor that Feynman's whole solution gives for the ellipsoid that best fits its band."]}, "run_times": {"this_property": ["r²SCAN DFPT Γ-point phonons, permittivity and Born charges with their ground state (14 atoms, 81 k-points, further k-points of its own for the field's response): 1.9 min on 4 vCPUs (AMD EPYC).", "r²SCAN single point with band energies, 2 runs (14 atoms, 48 k-points): 35 s (bands at 98 k-points) and 37 s (bands at 197 k-points) on 4 vCPUs (Intel Xeon).", "r²SCAN single point with band energies (14 atoms, 48 k-points, bands at 169 k-points): 31 s on 4 vCPUs (Intel Xeon).", "Together these used 15 vCPU-minutes."]}}